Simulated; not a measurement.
{"series": "Capture at the levels of O_C–v_Si in 4H-SiC", "what_changes": "the charge", "about": "These values are gathered from the members' own records, and the series may have further members that aren't given here. A pair of members is compared in the methods that have both. The methods disagree on it if two put it in opposite orders, each by more than any stated margin, and it's otherwise too close to tell if one is within that margin. Signs are counted likewise. A percentage is null where the mean size is within the margin. Agreement between methods doesn't show that they're right.", "quantities": [{"quantity": "the level above the valence band, in eV", "methods_and_checks": ["DFT, in supercells of 120 to 224 sites, with the screened hybrid HSE06, r²SCAN with 1/ε∞ of exact exchange (DD-r²SCAN), the middle-range hybrid HISS and plain r²SCAN. Each has its own band edges and its own curves, along the line between the two charges' minima. A small v is a vacancy. HSE06's levels passed their lab check, missing 55 measured ones, mostly in Si, Ge and GaN, by 0.13 eV on average (10% of the gap), while HISS's and r²SCAN's failed it. HSE06's differences within a host missed by 0.14 eV, nearly their own mean size, its only three in oxides were about 0.4 eV too shallow, and no gate oxide or silicon nitride was checked."], "members": [{"member": "(+1/0)", "note": "It lies on the hexagonal site of C and the quasi-cubic site of Si. Its own record has further notes.", "HSE06": 1.03, "DD-r²SCAN": 1.24, "HISS": 1.52, "r²SCAN": 0.62}, {"member": "(0/-1)", "note": "It lies on the hexagonal site of C and the quasi-cubic site of Si.", "HSE06": 1.97, "DD-r²SCAN": 2.13, "HISS": 2.29, "r²SCAN": 1.62}, {"member": "(-1/-2)", "note": "It lies on the hexagonal site of C and the quasi-cubic site of Si. Its own record has further notes.", "HSE06": 2.32, "DD-r²SCAN": 2.51, "HISS": 2.7, "r²SCAN": 1.98}], "agreement": {"margin": 0.03, "all methods": {"on_each_member's_sign": {"agree": 3, "disagree": 0}, "on_each_pair's_order": {"agree": 3, "disagree": 0}}, "DD-r²SCAN against HSE06": {"on_each_member's_sign": {"agree": 3, "disagree": 0}, "on_each_pair's_order": {"agree": 3, "disagree": 0}, "mean_difference": 0.187, "mean_absolute_difference_as_percent_of_the_mean_size": 10.5, "mean_absolute_difference_in_changes_between_members_as_percent_of_their_mean_size": 3.9}, "HISS against HSE06": {"on_each_member's_sign": {"agree": 3, "disagree": 0}, "on_each_pair's_order": {"agree": 3, "disagree": 0}, "mean_difference": 0.397, "mean_absolute_difference_as_percent_of_the_mean_size": 22.4, "mean_absolute_difference_in_changes_between_members_as_percent_of_their_mean_size": 13.2}, "r²SCAN against HSE06": {"on_each_member's_sign": {"agree": 3, "disagree": 0}, "on_each_pair's_order": {"agree": 3, "disagree": 0}, "mean_difference": -0.367, "mean_absolute_difference_as_percent_of_the_mean_size": 20.7, "mean_absolute_difference_in_changes_between_members_as_percent_of_their_mean_size": 5.4}}}, {"quantity": "the mean of the two charges' relaxation energies, in eV", "methods_and_checks": ["DFT, in supercells of 120 to 224 sites, with the screened hybrid HSE06, r²SCAN with 1/ε∞ of exact exchange (DD-r²SCAN), the middle-range hybrid HISS and plain r²SCAN. Each has its own band edges and its own curves, along the line between the two charges' minima. A small v is a vacancy. These missed their lab check: 20 in HSE06, mostly in GaN, were too large by 0.17 eV on average (53% of their mean), as an offset and not a factor, though changes within a host were good to 28%."], "members": [{"member": "(+1/0)", "note": "It lies on the hexagonal site of C and the quasi-cubic site of Si. Its own record has further notes.", "HSE06": 0.27, "DD-r²SCAN": 0.28, "HISS": 0.34, "r²SCAN": 0.24}, {"member": "(0/-1)", "note": "It lies on the hexagonal site of C and the quasi-cubic site of Si.", "HSE06": 0.33, "DD-r²SCAN": 0.35, "HISS": 0.41, "r²SCAN": 0.29}, {"member": "(-1/-2)", "note": "It lies on the hexagonal site of C and the quasi-cubic site of Si. Its own record has further notes.", "HSE06": 0.37, "DD-r²SCAN": 0.4, "HISS": 0.46, "r²SCAN": 0.32}], "agreement": {"margin": 0.03, "all methods": {"on_each_member's_sign": {"agree": 3, "disagree": 0}, "on_each_pair's_order": {"disagree": 0}}, "DD-r²SCAN against HSE06": {"on_each_member's_sign": {"agree": 3, "disagree": 0}, "on_each_pair's_order": {"agree": 3, "disagree": 0}, "mean_difference": 0.02, "mean_absolute_difference_as_percent_of_the_mean_size": 6.2, "mean_absolute_difference_in_changes_between_members_as_percent_of_their_mean_size": 20.0}, "HISS against HSE06": {"on_each_member's_sign": {"agree": 3, "disagree": 0}, "on_each_pair's_order": {"agree": 3, "disagree": 0}, "mean_difference": 0.08, "mean_absolute_difference_as_percent_of_the_mean_size": 24.7, "mean_absolute_difference_in_changes_between_members_as_percent_of_their_mean_size": 20.0}, "r²SCAN against HSE06": {"on_each_member's_sign": {"agree": 3, "disagree": 0}, "on_each_pair's_order": {"disagree": 0}, "mean_difference": -0.04, "mean_absolute_difference_as_percent_of_the_mean_size": 12.4, "mean_absolute_difference_in_changes_between_members_as_percent_of_their_mean_size": 20.0}}}, {"quantity": "the classical barrier to capturing an electron, in eV, where the level is in the gap and the curves give one under 2.5", "methods_and_checks": ["DFT, in supercells of 120 to 224 sites, with the screened hybrid HSE06, r²SCAN with 1/ε∞ of exact exchange (DD-r²SCAN), the middle-range hybrid HISS and plain r²SCAN. Each has its own band edges and its own curves, along the line between the two charges' minima. A small v is a vacancy. These missed their lab check: half of 16 in HSE06 were 0.12 to 2.3 eV where the measured activation energy is under 0.09, so a high one doesn't show that the real capture is slow."], "members": [{"member": "(+1/0)", "note": "It lies on the hexagonal site of C and the quasi-cubic site of Si. Its own record has further notes. HSE06's is over 2.5."}, {"member": "(0/-1)", "note": "It lies on the hexagonal site of C and the quasi-cubic site of Si. HSE06's, DD-r²SCAN's, HISS's and r²SCAN's rest on an extended curve."}, {"member": "(-1/-2)", "note": "It lies on the hexagonal site of C and the quasi-cubic site of Si. Its own record has further notes.", "r²SCAN": 0.05}]}, {"quantity": "the classical barrier to capturing a hole, in eV, where the level is in the gap and the curves give one under 2.5", "methods_and_checks": ["DFT, in supercells of 120 to 224 sites, with the screened hybrid HSE06, r²SCAN with 1/ε∞ of exact exchange (DD-r²SCAN), the middle-range hybrid HISS and plain r²SCAN. Each has its own band edges and its own curves, along the line between the two charges' minima. A small v is a vacancy. These missed their lab check: half of 16 in HSE06 were 0.12 to 2.3 eV where the measured activation energy is under 0.09, so a high one doesn't show that the real capture is slow."], "members": [{"member": "(+1/0)", "note": "It lies on the hexagonal site of C and the quasi-cubic site of Si. Its own record has further notes."}, {"member": "(0/-1)", "note": "It lies on the hexagonal site of C and the quasi-cubic site of Si. HSE06's is over 2.5."}, {"member": "(-1/-2)", "note": "It lies on the hexagonal site of C and the quasi-cubic site of Si. Its own record has further notes. HSE06's is over 2.5."}]}]}